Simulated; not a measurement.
{"formula": "HfRhAu2", "space_group": "Pmmn", "property": "optical response and colour of a metal", "method": {"name": "r²SCAN", "program": "dft", "known_error": "In our tests on 21 metals, its reflectance near 633 nm missed the measured one by 4 percentage points in the median, but by 19 to 28 in copper, TiN and AuAl₂, and in an earlier test by 38 in VN."}, "notes": ["The spectrum is that of independent particles, without local fields or spin–orbit coupling. The free electrons' damping isn't calculated, but taken as 0.1 eV. The transitions between bands are smeared by 0.1 eV, and their lifetimes, which would smooth peaks and dips, are left out.", "A reflectance is a flat surface's at normal incidence, and the colour is that of its mirror reflection in daylight. They and ε are means over polarisations. The film is free-standing and has that mean ε, and the sunlight is AM1.5G. The sphere is far smaller than the wavelength, and a value for a range is a mean over photon energy. The dip is the lowest clear local minimum from 390 to 750 nm, and its place is only rough.", "r²SCAN puts the filled d bands of Au too high, so any transitions from them begin too low, in a true metal by some tenths of an eV.", "The lowest plasmon is taken as the first energy at which ε₁ rises through zero with an ε₂ under 2, or under 5 if that zero is sharp. The strongest peak of energy loss can lie far higher. Over 8 eV ε₁ often grazes zero, so the plasmon can be many eV wide, and another zero could have counted. Its energy hasn't been tested against measurement."], "caution": "The crystal's structure or ground state is in some doubt; see the notes after the results.", "structure": {"origin_choice": 2, "cell": {"a": 4.756, "b": 5.483, "c": 5.167}, "sites": [["Hf", "2a", 0.25, 0.25, 0.1356], ["Rh", "2b", 0.25, 0.75, 0.1496], ["Au", "4e", 0.25, 0.5016, 0.6525]], "relaxed_in": "r²SCAN", "starting_structure": "a calculated one, made by putting other elements into a structure from the Materials Project or the Crystallography Open Database and relaxing it with the learned potential PET-OMat"}, "values": {"unscreened_plasma_energy_of_free_electrons_eV": 4.07, "least_unscreened_plasma_energy_over_polarisations_eV": 3.21, "polarisation_of_plasmon_and_onset": "along a", "lowest_plasmon_eV": 12.12, "interband_onset_eV": null, "reflectance_percent": {"450 nm": 53, "550 nm": 46, "633 nm": 48, "650 nm": 48}, "permittivity_at_633_nm": {"ε1": 7.4, "ε2": 18}, "dip_in_reflectance": {"wavelength_nm": 540, "reflectance_percent": 46}, "interband_ε2": {"0.5 eV": 29, "0.75 eV": 28, "1 eV": 27, "1.25 eV": 23, "1.5 eV": 22, "2 eV": 18, "3 eV": 19, "5 eV": 10}, "colour_CIELAB": {"L*": 74, "a*": 3, "b*": -5, "C*": 6}, "sunlight_absorbed_by_an_opaque_piece_percent": 47, "daylight_through_a_10_nm_film_percent": 24, "width_of_hyperbolic_range_eV": 0.0, "absorption_of_a_small_sphere_in_water_um2_per_um3": {"400 to 700 nm": 11, "700 to 1350 nm": 5.4}, "mean_interband_ε2_from_800_to_2500_nm": 25}, "ground_state": {"method": "r²SCAN", "program": "dft", "energy_above_hull_meV_per_atom": 10, "magnetic_order": "none"}, "notes_on_the_results": {"notes": ["The free electrons' plasma energy is 4.07 eV (4.6 along a, 4.3 along b and 3.2 along c). The plasmon is given for light polarised along a, where the crystal conducts best. That polarisation's ε₁ first rises through zero at 1.65 eV, but with an ε₂ of 18 that is too damped to count as a plasmon. The lowest zero that is sharp, or has little loss, is the plasmon at 12.12 eV.", "Up to 8 eV, the mean ε₂ of the transitions between bands has a local peak of 24 at 2.7 eV. For light polarised along a, the ε₂ of the transitions between bands is already over 1 at 0.3 eV, the lowest energy that is looked at, so no onset is given. A clear window, in which it stays under 1 just above the plasmon, is looked for only where the plasmon lies under 5 eV.", "At 633 nm, depending on the polarisation, it reflects 47% along a, 51% along b and 46% along c, a contrast of 5 points.", "The absorption of a small sphere of it in water has no strong, clear peak between 0.5 and 5 eV, but rises to 52 μm² per μm³ by 5 eV. The sphere's plasmon needs ε₁ near −3.5 and a small ε₂.", "From 3.15 eV to 4.53 eV, ε₁ is negative for one polarisation and positive for another, and that is the widest of several such stretches. But to count as hyperbolic it has to be larger in size than ε₂ in both, and no such range is 0.05 eV wide. Within that stretch it comes nearest at 3.32 eV, where ε is 4.1 + 18i along a, −6.5 + 27i along b and 2.1 + 15i along c.", "The remaining notes are on the crystal's structure and ground state.", "The crystal lies 10 meV per atom above another structure of this formula, one from Alexandria in space group P4/nmm."]}, "run_times": {"this_property": ["r²SCAN single point with independent-particle optics (8 atoms, 432 k-points, 145 bands, k·p interpolation between the k-points): 2.4 min on 4 vCPUs (AMD EPYC)."]}}